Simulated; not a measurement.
{"formula": "MgNiO2", "space_group": "R-3m", "property": "band gap and magnetic moments under pressure", "method": {"name": "r²SCAN+U (U = 2.4 eV on Ni), from cells of slightly less and more volume with the shape and atoms relaxed, at 0 K", "program": "dft", "known_error": "In our tests of r²SCAN on nine mostly stiff crystals without moments, the gap's dE/d ln V was on average 1.0 eV from the measured one and its dE/dP 7 meV per GPa, though a soft crystal's error per GPa can be many times that, and those tests say nothing of a magnet's slopes."}, "notes": ["The remaining notes are on the crystal's structure and ground state.", "In our tests on oxides of divalent Mn or Ni, the gap in r²SCAN with a U was mostly too narrow, by up to 1.8 eV.", "r²SCAN+U can choose the wrong magnetic order, or give one to a crystal that really has none."], "values": {"gap_slope_with_pressure_meV_per_GPa": 8.0, "gap_slope_with_log_volume_eV": -1.52, "least_direct_gap_slope_with_log_volume_eV": -1.58, "log_moment_slope_with_log_volume": 0.0, "hydrostatic_bulk_modulus_GPa": 189}, "structure": {"cell": {"a": 2.976, "c": 14.412}, "sites": [["Mg", "3a", 0, 0, 0], ["Ni", "3b", 0, 0, 0.5], ["O", "6c", 0, 0, 0.251]], "relaxed_in": "r²SCAN+U (U = 2.4 eV on Ni)", "starting_structure": "a calculated one from the Open Quantum Materials Database"}, "ground_state": {"method": "r²SCAN+U", "program": "dft", "energy_above_hull_meV_per_atom": 10, "band_gap_eV": 3.92, "magnetic_order": "antiferromagnetic"}, "notes_on_the_results": {"notes": ["With 2% less and more volume (steps of 0.02 in ln V), and the shape and atoms relaxed, in the same magnetic order, the pressure changes by +3.94 and −3.62 GPa, which is a bulk modulus of 189 GPa. Each 1% of volume changes a by 0.33% and c by 0.34%.", "The r²SCAN+U gap changes by +29 meV when squeezed and by −31 meV when stretched, so dE/d ln V is −1.52 eV and dE/dP is 8.0 meV per GPa.", "The least direct gap changes by +30 meV when squeezed and by −33 meV when stretched, so its dE/d ln V is −1.58 eV and its dE/dP is 8.3 meV per GPa.", "The integral of the spin density's size, which is 0.51 μB per atom, changes by 0.00% when squeezed and by 0.00% when stretched, so d ln m/d ln V is 0.00."]}, "run_times": {"this_property": ["r²SCAN+U relaxation in a fixed cell, 5 runs (8 atoms, 675 k-points, spin-polarised): from 7 s (1 step) to 11 s (3 steps) on 16 vCPUs (AMD EPYC), summing to 42 s.", "r²SCAN+U single point with band energies, 3 runs (8 atoms, 675 k-points, bands at 45 k-points, spin-polarised): 11 to 12 s each on 4 vCPUs (AMD EPYC), summing to 35 s.", "Together these used 14 vCPU-minutes."]}}